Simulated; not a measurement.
{"formula": "Ca6Pt2Au", "space_group": "Immm", "property": "Bader charges", "method": {"name": "r²SCAN, with Bader's analysis of the density", "program": "our DFT code", "known_error": "In our tests on over 100 crystals, our DFT code's and VASP's mean charges of an element differed by 0.01 e in the median, and by about 0.3 e at most, in perchlorates, where our DFT code's match a calculation with all the electrons."}, "notes": ["A Bader charge is not an oxidation state: in a salt it's usually smaller, and in an alloy it also counts how the atoms share the space.", "Our own script averages the atoms' charges, and gives any maximum of the density on a bond between two like atoms of a non-metal or metalloid to those atoms.", "Electrons between the atoms, as in an electride, count as an atom's unless the density has a maximum there.", "The values leave out spin–orbit coupling."], "structure": {"cell": {"a": 4.966, "b": 7.028, "c": 14.856}, "sites": [["Ca", "4g", 0, 0.2422, 0], ["Ca", "8l", 0, 0.2541, 0.33], ["Pt", "4i", 0, 0, 0.1666], ["Au", "2c", 0.5, 0.5, 0]], "relaxed_in": "r²SCAN", "starting_structure": "a calculated one from the Alexandria database"}, "values": {"mean_charges_e": {"Ca": 1.27, "Pt": -2.63, "Au": -2.37}, "mean_basin_volumes_Å3": {"Ca": 16.9, "Pt": 52.3, "Au": 53.1}}, "ground_state": {"method": "r²SCAN", "program": "our DFT code", "energy_above_hull_meV_per_atom": 38, "magnetic_order": "none"}, "run_times": {"this_property": ["Our DFT code, r²SCAN single point with Bader charges (9 atoms, 360 k-points): 26 s on 4 vCPUs (AMD EPYC)."]}}